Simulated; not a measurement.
{"material": "AlN with In on 16.7% of the cation sites, stress-free", "series": ["AlN with 8 X on cation sites, in a cell of 48 formula units, stress-free: the element X changes", "AlN with n In on cation sites, in a cell of 48 formula units, stress-free: the number n changes", "Wurtzites with 8 In on cation sites, in a cell of 48 formula units, stress-free: the host changes", "AlN with 8 In on cation sites, in a cell of 48 formula units, stress-free: the dopants' arrangement changes"], "method": "Plane-wave PAW DFT in our DFT code, with static nuclei, in a neutral periodic cell of 48 formula units, Al40In8N48. Structures were searched with the learned potential PET-MAD, which also proposed the steps, and relaxed on r²SCAN+rVV10's forces at the k-point (¼, ¼, ¼). Values in r²SCAN, PBEsol and LDA are each relaxed again in that functional, on its own lattice, and HSE06's are single points on the r²SCAN+rVV10 structures. Energies, gaps and charges are taken on four k-points that include Γ, after a search for lower electronic states, which also tries spin in the main method, and in the others if the gap is narrow. A gap is between the last filled and the first empty level there, a defect's included. The smooth cutoff is centred at 570 eV, or 510 eV in HSE06. The cell's size and c/a are free, and it keeps its hexagonal or cubic shape. The cations are in one fixed quasi-random arrangement. Coordinations are Hoppe's effective ones, with their weighted bond lengths. The layered structure is the wurtzite's own cell, relaxed with each column's mean buckling held at zero, so it needn't be a minimum. Rock salt and zinc blende have a quasi-random arrangement of their own. Two cells' levels are lined up by the mean electrostatic potential at their N atoms. There is no vibrational, surface or interface energy.", "known_errors": ["The checks against measurements give mean differences, for r²SCAN+rVV10 unless another method is named. Our marks were set beforehand. A value's is in brackets, and changes between compositions or stresses have to be within 50% of their size, with 80% going the right way.", "The lattice constant a, against AlScN and GaScN films: 0.8% off on 13 values (mark 1%); the changes are 31% off; 9 of 9 go the right way. This met our marks.", "The ratio c/a, against AlScN, AlBN, GaScN and ZnMgO films: 0.9% off on 20 values (mark 1.5%); the changes are 33% off; 12 of 12 go the right way. This met our marks.", "The HSE06 gap, against AlScN, AlBN, AlYN and ZnMgO films: 12% off on 13 values (mark 10%); the changes are 39% off; 7 of 8 go the right way. This missed our marks.", "The dopant's share past which rock salt is lower than wurtzite, against where it first appears in films: 33% off on 4 values (mark 25%). This missed our marks. It's 49% against 35 to 40% in AlScN, 37% against 58% in ZnMgO, and 19% against 30% in AlCrN.", "Other dopants weren't checked, nor the effects of vacancies or strain.", "VASP's r²SCAN+rVV10 differs by 1% on 7 energies (of 339 meV per formula unit on average).", "In undoped crystals, on 33 energies (of 350 meV per formula unit on average), the differences from the RPA are 3% for r²SCAN+rVV10, 5% for r²SCAN, 9% for PBEsol, 6% for LDA and 4% for HSE06.", "A doped cell's stress-free phases are searched twice, the second time harder. So a lower form may remain.", "Another quasi-random arrangement of the dopants changed 36 energies between phases by 5% on average, and 27 meV per formula unit at most."], "energy_over_the_wurtzite_phase_meV_per_formula_unit": {"layered hexagonal (held flat)": {"r²SCAN+rVV10": 312.3, "r²SCAN": 321.8, "PBEsol": 279.3, "LDA": 283.1, "HSE06": 312.6, "methods_agree_on_the_sign": "yes"}, "rock salt": {"r²SCAN+rVV10": 469.4, "r²SCAN": 513.6, "PBEsol": 388.9, "LDA": 385.2, "HSE06": 478.1, "methods_agree_on_the_sign": "yes"}, "zinc blende": {"r²SCAN+rVV10": 33.5, "r²SCAN": 34.0, "PBEsol": 29.6, "LDA": 29.2, "HSE06": 37.8, "methods_agree_on_the_sign": "yes"}}, "lowest_of_these": {"r²SCAN+rVV10": "wurtzite", "r²SCAN": "wurtzite", "PBEsol": "wurtzite", "LDA": "wurtzite", "HSE06": "wurtzite"}, "changes": {"from": "AlN, stress-free", "the layered hexagonal (held flat) phase's energy over the wurtzite phase's, in meV per formula unit": {"r²SCAN+rVV10": 94.9, "r²SCAN": 94.4, "PBEsol": 94.6, "LDA": 101.9, "HSE06": 96.7, "methods_agree_on_the_sign": "yes"}, "the rock salt phase's energy over the wurtzite phase's, in meV per formula unit": {"r²SCAN+rVV10": 168.5, "r²SCAN": 171.4, "PBEsol": 180.2, "LDA": 191.2, "HSE06": 187.7, "methods_agree_on_the_sign": "yes"}, "the zinc blende phase's energy over the wurtzite phase's, in meV per formula unit": {"r²SCAN+rVV10": -14.4, "r²SCAN": -14.3, "PBEsol": -14.9, "LDA": -15.9, "HSE06": -14.5, "methods_agree_on_the_sign": "yes"}, "the wurtzite phase's gap, in eV": {"r²SCAN+rVV10": -1.47, "r²SCAN": -1.48, "PBEsol": -1.27, "LDA": -1.37, "HSE06": -1.43, "methods_agree_on_the_sign": "yes"}, "the wurtzite phase's last filled and first empty levels, in eV": {"HSE06": [0.35, -1.08]}}, "phases": {"wurtzite": {"search": "PET-MAD relaxed 51 starts, of which 51 kept this phase, and r²SCAN+rVV10 refined 2.", "r²SCAN+rVV10": {"a_A": 3.172, "c_A": 5.101, "c_over_a": 1.608, "mean_u": 0.3806, "least_and_most_buckling_of_a_column_A": [0.4, 0.69], "volume_per_cation_site_A3": 22.22, "by_element": {"Al": {"coordination": 4.0, "bond_A": 1.9, "bader_charge_e": 2.5}, "In": {"coordination": 4.0, "bond_A": 2.115, "bader_charge_e": 1.55}, "N": {"coordination": 3.8, "bond_A": 1.918, "bader_charge_e": -2.34}}}, "r²SCAN": {"a_A": 3.177, "c_A": 5.109}, "PBEsol": {"a_A": 3.179, "c_A": 5.113}, "LDA": {"a_A": 3.153, "c_A": 5.073}, "gap_eV": {"r²SCAN+rVV10": 3.42, "r²SCAN": 3.42, "PBEsol": 2.84, "LDA": 3.05, "HSE06": 4.2}}, "layered hexagonal (held flat)": {"r²SCAN+rVV10": {"a_A": 3.356, "c_A": 4.327, "c_over_a": 1.289, "mean_u": 0.5, "least_and_most_buckling_of_a_column_A": [0.0, 0.0], "volume_per_cation_site_A3": 21.11, "by_element": {"Al": {"coordination": 4.4, "bond_A": 1.952, "bader_charge_e": 2.52}, "In": {"coordination": 4.8, "bond_A": 2.144, "bader_charge_e": 1.66}, "N": {"coordination": 4.3, "bond_A": 1.973, "bader_charge_e": -2.37}}}, "r²SCAN": {"a_A": 3.359, "c_A": 4.338}, "PBEsol": {"a_A": 3.366, "c_A": 4.333}, "LDA": {"a_A": 3.34, "c_A": 4.292}, "gap_eV": {"r²SCAN+rVV10": 2.72, "r²SCAN": 2.73, "PBEsol": 2.18, "LDA": 2.4, "HSE06": 3.48}, "last_filled_and_first_empty_levels'_shifts_from_the_wurtzite_phase_eV": {"HSE06": [0.99, 0.28]}}, "rock salt": {"search": "PET-MAD relaxed 51 starts, of which 51 kept this phase, and r²SCAN+rVV10 refined 2.", "r²SCAN+rVV10": {"a_A": 4.162, "volume_per_cation_site_A3": 18.02, "by_element": {"Al": {"coordination": 5.8, "bond_A": 2.049, "bader_charge_e": 2.53}, "In": {"coordination": 5.9, "bond_A": 2.188, "bader_charge_e": 1.74}, "N": {"coordination": 5.7, "bond_A": 2.066, "bader_charge_e": -2.4}}}, "r²SCAN": {"a_A": 4.168}, "PBEsol": {"a_A": 4.171}, "LDA": {"a_A": 4.137}, "gap_eV": {"r²SCAN+rVV10": 4.23, "r²SCAN": 4.2, "PBEsol": 3.39, "LDA": 3.47, "HSE06": 4.88}, "last_filled_and_first_empty_levels'_shifts_from_the_wurtzite_phase_eV": {"HSE06": [0.62, 1.3]}}, "zinc blende": {"search": "PET-MAD relaxed 51 starts, of which 51 kept this phase, and r²SCAN+rVV10 refined 2.", "r²SCAN+rVV10": {"a_A": 4.464, "volume_per_cation_site_A3": 22.24, "by_element": {"Al": {"coordination": 4.0, "bond_A": 1.9, "bader_charge_e": 2.49}, "In": {"coordination": 4.0, "bond_A": 2.118, "bader_charge_e": 1.52}, "N": {"coordination": 3.8, "bond_A": 1.918, "bader_charge_e": -2.33}}}, "r²SCAN": {"a_A": 4.47}, "PBEsol": {"a_A": 4.473}, "LDA": {"a_A": 4.438}, "gap_eV": {"r²SCAN+rVV10": 3.19, "r²SCAN": 3.19, "PBEsol": 2.63, "LDA": 2.83, "HSE06": 3.95}, "last_filled_and_first_empty_levels'_shifts_from_the_wurtzite_phase_eV": {"HSE06": [0.0, -0.25]}}}, "r²SCAN+rVV10_structure_of_the_wurtzite_phase": {"cell_A": [[9.516, 0.0, 0.0], [0.0, 10.988, 0.0], [0.0, 0.0, 10.202]], "fractional_positions": {"Al": "0.0019 0.0006 0.9991; 0.1641 0.2480 0.9989; 0.9993 0.1630 0.2480; 0.1620 0.4109 0.2464; 0.9955 0.0006 0.4993; 0.1602 0.2500 0.4983; 0.9986 0.1660 0.7489; 0.1592 0.4107 0.7543; 0.0034 0.5020 0.9957; 0.1613 0.7526 0.0015; 0.0022 0.6711 0.2489; 0.1611 0.9212 0.2455; 0.9973 0.5004 0.5049; 0.1569 0.7552 0.5003; 0.9973 0.6673 0.7498; 0.1595 0.9206 0.7541; 0.3297 0.9997 0.9996; 0.4995 0.2498 0.0040; 0.3305 0.1695 0.2452; 0.5025 0.4067 0.2471; 0.5042 0.2463 0.4948; 0.3303 0.1637 0.7528; 0.3295 0.4943 0.0071; 0.4995 0.7510 0.9976; 0.5009 0.9235 0.2520; 0.5073 0.7545 0.5071; 0.5016 0.9201 0.7510; 0.8345 0.2511 0.9947; 0.6691 0.1634 0.2537; 0.6728 0.9988 0.4999; 0.8343 0.2483 0.5043; 0.6685 0.1645 0.7452; 0.8379 0.4172 0.7508; 0.6665 0.5004 0.9970; 0.8399 0.7493 0.9958; 0.8390 0.9183 0.2532; 0.6726 0.4996 0.5073; 0.8360 0.7497 0.5048; 0.6738 0.6711 0.7512; 0.8380 0.9161 0.7459", "In": "0.3305 0.0017 0.4985; 0.5033 0.4081 0.7528; 0.3309 0.6694 0.2460; 0.3311 0.4960 0.4918; 0.3291 0.6724 0.7531; 0.6690 0.0005 0.9996; 0.8382 0.4138 0.2506; 0.6696 0.6709 0.2515", "N": "0.9986 0.0024 0.1866; 0.1616 0.2471 0.1860; 0.9968 0.1648 0.4383; 0.1435 0.4088 0.4312; 0.9990 0.0037 0.6870; 0.1646 0.2469 0.6889; 0.9995 0.1657 0.9366; 0.1650 0.4129 0.9414; 0.0164 0.5109 0.1810; 0.1508 0.7621 0.1844; 0.9979 0.6641 0.4389; 0.1474 0.9131 0.4305; 0.0016 0.5007 0.6928; 0.1462 0.7625 0.6857; 0.0025 0.6654 0.9357; 0.1651 0.9176 0.9414; 0.3315 0.0029 0.1918; 0.5030 0.2419 0.1907; 0.3306 0.1856 0.4307; 0.5217 0.4092 0.4354; 0.3295 0.9977 0.7068; 0.4981 0.2279 0.6795; 0.3331 0.1676 0.9421; 0.4976 0.4160 0.9588; 0.3327 0.4803 0.1947; 0.5017 0.7710 0.1779; 0.3332 0.6874 0.4571; 0.5165 0.9123 0.4369; 0.3161 0.4901 0.6969; 0.5167 0.7592 0.6910; 0.3299 0.6635 0.9645; 0.4846 0.9112 0.9339; 0.6706 0.9994 0.2076; 0.8333 0.2326 0.1810; 0.6713 0.1647 0.4415; 0.8344 0.4149 0.4592; 0.6708 0.9990 0.6910; 0.8339 0.2504 0.6916; 0.6650 0.1835 0.9302; 0.8360 0.4185 0.9406; 0.6532 0.4930 0.1789; 0.8499 0.7598 0.1820; 0.6690 0.6652 0.4593; 0.8351 0.9137 0.4422; 0.6818 0.5078 0.6922; 0.8365 0.7514 0.6908; 0.6685 0.6682 0.9404; 0.8508 0.9097 0.9308"}}, "run_times": ["one phase's search with PET-MAD, and its r²SCAN+rVV10 relaxations in our DFT code, 3 runs (96 atoms): 124 to 143 s each on 4 vCPUs (AMD EPYC).", "one phase's search with PET-MAD, and its r²SCAN+rVV10 relaxations in our DFT code, 3 runs (96 atoms): 100 to 160 s each on 8 vCPUs (AMD EPYC).", "one route's r²SCAN+rVV10 relaxations and elastic bands in our DFT code, with starts and steps from PET-MAD (96 atoms): 710 s on 4 vCPUs (AMD EPYC).", "r²SCAN+rVV10 single points in our DFT code, with a search for lower electronic states and Bader charges (96 atoms): 234 s on 16 vCPUs (AMD EPYC).", "the phases, bands and saddle relaxed again in r²SCAN, in our DFT code, with steps from PET-MAD (96 atoms): 409 s on 8 vCPUs (AMD EPYC).", "r²SCAN single points in our DFT code, with a search for lower electronic states (96 atoms): 67 s on 16 vCPUs (AMD EPYC).", "the phases, bands and saddle relaxed again in PBEsol, in our DFT code, with steps from PET-MAD (96 atoms): 298 s on 8 vCPUs (AMD EPYC).", "PBEsol single points in our DFT code, with a search for lower electronic states (96 atoms): 48 s on 16 vCPUs (AMD EPYC).", "the phases, bands and saddle relaxed again in LDA, in our DFT code, with steps from PET-MAD (96 atoms): 354 s on 8 vCPUs (AMD EPYC).", "LDA single points in our DFT code, with a search for lower electronic states (96 atoms): 38 s on 16 vCPUs (AMD EPYC).", "HSE06 single points in our DFT code, with a search for lower electronic states (96 atoms): 28 s on one H200."]}